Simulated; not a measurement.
{"formula": "La7Fe2Bi3", "space_group": "Cmmm", "property": "altermagnetism and spin splitting", "method": {"name": "r²SCAN+rVV10", "program": "dft", "known_error": "Its classing of a given order agreed with a second analysis for all 137 antiferromagnets in our tests, so it is as sure as the calculated order and structure."}, "notes": ["In the calculated order, spins are parallel out to 3.60 Å, and opposed in all of the La2–La2 pairs at 4.95 Å and in none at 5.22 Å. An element's sites are numbered as they come in the structure. The real crystal's pattern can be another.", "The values leave out spin–orbit coupling.", "The remaining notes are on the crystal's structure and ground state.", "r²SCAN puts the magnetic metals Cr, Fe and Co too low in energy beside many of their compounds, so one that has been made can seem unstable, most of all where that element is among its competing phases."], "caution": "The crystal's structure or ground state is in some doubt; see the notes after the results.", "structure": {"cell": {"a": 5.223, "b": 27.211, "c": 4.949}, "sites": [["La", "2a", 0, 0, 0], ["La", "4i", 0, 0.2046, 0], ["La", "4i", 0, 0.4025, 0], ["La", "4j", 0, 0.0991, 0.5], ["Fe", "4i", 0, 0.0923, 0], ["Bi", "2c", 0.5, 0, 0.5], ["Bi", "4j", 0, 0.3103, 0.5]], "relaxed_in": "r²SCAN+rVV10", "starting_structure": "a calculated one from the Alexandria database"}, "values": {"is_altermagnet": false, "largest_spin_moment_within_a_sphere_μB": 0.16}, "ground_state": {"method": "r²SCAN+rVV10", "program": "dft", "energy_above_hull_meV_per_atom": 157, "magnetic_order": "antiferromagnetic", "kind_of_order_is_decided_in_this_method": false}, "notes_on_the_results": {"notes": ["It isn't an altermagnet, since a translation takes one spin's atoms to the other's, which makes the two spins' bands the same at every k-point. None of the orders that were searched is one.", "The remaining notes are on the crystal's structure and ground state.", "The magnetic order is undecided, since the lowest states are too close to rank with confidence. DFT often gives a metal weak moments that the real one lacks, so this one's may not be real."]}}